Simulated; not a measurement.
{"series": "Ions by the loss of Br from AlBrX, in the gas", "what_changes": "the ligand X", "about": "These values are gathered from the members' own records, and the series may have further members that aren't given here. A pair of members is compared in the methods that have both. The methods disagree on it if two put it in opposite orders, each by more than any stated margin, and it's otherwise too close to tell if one is within that margin. Signs are counted likewise. A percentage is null where the mean size is within the margin. Agreement between methods doesn't show that they're right.", "quantities": [{"quantity": "the threshold at 0 K of dissociative attachment, with the electron on what is lost, in eV", "methods_and_checks": ["A threshold is the least energy that an electron has to bring for the parts at rest, with no barrier or resonance calculated, and a negative one means that the step gives out energy. Single points in PySCF, in a triple-zeta basis with diffuse functions (quadruple zeta for CCSD(T)), on ωB97X-D3(BJ) structures, with a shared spin–orbit shift and, unless the value is vertical, zero-point energy. A member may never have been made. Each ion has the lowest form that any start reached. Other isomers weren't searched for, and may lie lower. Thresholds of attachment aren't checked against measurements."], "members": [{"member": "e⁻ + AlHBr → AlH + Br⁻ (X = H)", "ωB97M-V": -0.46, "PBE0-D3(BJ)": -0.14, "r²SCAN-D4": 0.02, "B2GP-PLYP-D3(BJ)": -0.24, "CCSD(T)": -0.35}, {"member": "e⁻ + AlMeBr → AlMe + Br⁻ (X = Me)", "ωB97M-V": -0.48, "PBE0-D3(BJ)": -0.17, "r²SCAN-D4": -0.03, "B2GP-PLYP-D3(BJ)": -0.27, "CCSD(T)": -0.4}, {"member": "e⁻ + AlFBr → AlF + Br⁻ (X = F)", "ωB97M-V": -1.25, "PBE0-D3(BJ)": -0.9, "r²SCAN-D4": -0.74, "B2GP-PLYP-D3(BJ)": -0.99, "CCSD(T)": -1.1}, {"member": "e⁻ + AlClBr → AlCl + Br⁻ (X = Cl)", "ωB97M-V": -1.13, "PBE0-D3(BJ)": -0.79, "r²SCAN-D4": -0.63, "B2GP-PLYP-D3(BJ)": -0.89, "CCSD(T)": -0.99}, {"member": "e⁻ + AlBr2 → AlBr + Br⁻ (X = Br)", "ωB97M-V": -1.1, "PBE0-D3(BJ)": -0.77, "r²SCAN-D4": -0.61, "B2GP-PLYP-D3(BJ)": -0.87, "CCSD(T)": -0.96}, {"member": "e⁻ + AlBrI → AlI + Br⁻ (X = I)", "ωB97M-V": -1.02, "PBE0-D3(BJ)": -0.7, "r²SCAN-D4": -0.56, "B2GP-PLYP-D3(BJ)": -0.81, "CCSD(T)": -0.9}], "agreement": {"margin": 0.05, "all methods": {"on_each_member's_sign": {"agree": 4, "disagree": 0, "too_close_to_tell": 2}, "on_each_pair's_order": {"agree": 12, "disagree": 0, "too_close_to_tell": 3}}, "PBE0-D3(BJ) against ωB97M-V": {"on_each_member's_sign": {"agree": 6, "disagree": 0}, "on_each_pair's_order": {"agree": 13, "disagree": 0, "too_close_to_tell": 2}, "mean_difference": 0.328, "mean_absolute_difference_as_percent_of_the_mean_size": 36.2, "mean_absolute_difference_in_changes_between_members_as_percent_of_their_mean_size": 4.5}, "r²SCAN-D4 against ωB97M-V": {"on_each_member's_sign": {"agree": 4, "disagree": 0, "too_close_to_tell": 2}, "on_each_pair's_order": {"agree": 12, "disagree": 0, "too_close_to_tell": 3}, "mean_difference": 0.482, "mean_absolute_difference_as_percent_of_the_mean_size": 53.1, "mean_absolute_difference_in_changes_between_members_as_percent_of_their_mean_size": 7.2}, "B2GP-PLYP-D3(BJ) against ωB97M-V": {"on_each_member's_sign": {"agree": 6, "disagree": 0}, "on_each_pair's_order": {"agree": 13, "disagree": 0, "too_close_to_tell": 2}, "mean_difference": 0.228, "mean_absolute_difference_as_percent_of_the_mean_size": 25.2, "mean_absolute_difference_in_changes_between_members_as_percent_of_their_mean_size": 5.9}, "CCSD(T) against ωB97M-V": {"on_each_member's_sign": {"agree": 6, "disagree": 0}, "on_each_pair's_order": {"agree": 13, "disagree": 0, "too_close_to_tell": 2}, "mean_difference": 0.123, "mean_absolute_difference_as_percent_of_the_mean_size": 13.6, "mean_absolute_difference_in_changes_between_members_as_percent_of_their_mean_size": 7.7}}}, {"quantity": "the threshold at 0 K of dissociative ionisation, in eV", "methods_and_checks": ["A threshold is the least energy that an electron has to bring for the parts at rest, with no barrier or resonance calculated, and a negative one means that the step gives out energy. Single points in PySCF, in a triple-zeta basis with diffuse functions (quadruple zeta for CCSD(T)), on ωB97X-D3(BJ) structures, with a shared spin–orbit shift and, unless the value is vertical, zero-point energy. A member may never have been made. Each ion has the lowest form that any start reached. Other isomers weren't searched for, and may lie lower. The check that follows covers only the members that are marked as within it. On 16 measured thresholds of dissociative ionisation (of halomethanes, three hydrides and three carbonyls), ωB97M-V is off by a mean of 0.25 eV (2.1%), which passes the limit of 3% that was set beforehand, as do its trends."], "members": [{"member": "e⁻ + AlHBr → AlH⁺ + Br + 2 e⁻ (X = H)", "ωB97M-V": 10.98, "PBE0-D3(BJ)": 11.25, "r²SCAN-D4": 11.36, "B2GP-PLYP-D3(BJ)": 11.11, "CCSD(T)": 11.19}, {"member": "e⁻ + AlMeBr → AlMe⁺ + Br + 2 e⁻ (X = Me)", "ωB97M-V": 10.49, "PBE0-D3(BJ)": 10.74, "r²SCAN-D4": 10.85, "B2GP-PLYP-D3(BJ)": 10.64, "CCSD(T)": 10.71}, {"member": "e⁻ + AlFBr → AlF⁺ + Br + 2 e⁻ (X = F)", "ωB97M-V": 11.74, "PBE0-D3(BJ)": 11.95, "r²SCAN-D4": 12.0, "B2GP-PLYP-D3(BJ)": 11.81, "CCSD(T)": 11.82}, {"member": "e⁻ + AlClBr → AlCl⁺ + Br + 2 e⁻ (X = Cl)", "ωB97M-V": 11.39, "PBE0-D3(BJ)": 11.61, "r²SCAN-D4": 11.67, "B2GP-PLYP-D3(BJ)": 11.48, "CCSD(T)": 11.52}, {"member": "e⁻ + AlBr2 → AlBr⁺ + Br + 2 e⁻ (X = Br)", "ωB97M-V": 11.23, "PBE0-D3(BJ)": 11.44, "r²SCAN-D4": 11.52, "B2GP-PLYP-D3(BJ)": 11.31, "CCSD(T)": 11.36}, {"member": "e⁻ + AlBrI → AlI⁺ + Br + 2 e⁻ (X = I)", "ωB97M-V": 10.98, "PBE0-D3(BJ)": 11.19, "r²SCAN-D4": 11.27, "B2GP-PLYP-D3(BJ)": 11.04, "CCSD(T)": 11.09}], "agreement": {"margin": 0.05, "all methods": {"on_each_member's_sign": {"agree": 6, "disagree": 0}, "on_each_pair's_order": {"agree": 14, "disagree": 0, "too_close_to_tell": 1}}, "PBE0-D3(BJ) against ωB97M-V": {"on_each_member's_sign": {"agree": 6, "disagree": 0}, "on_each_pair's_order": {"agree": 14, "disagree": 0, "too_close_to_tell": 1}, "mean_difference": 0.228, "mean_absolute_difference_as_percent_of_the_mean_size": 2.1, "mean_absolute_difference_in_changes_between_members_as_percent_of_their_mean_size": 5.6}, "r²SCAN-D4 against ωB97M-V": {"on_each_member's_sign": {"agree": 6, "disagree": 0}, "on_each_pair's_order": {"agree": 14, "disagree": 0, "too_close_to_tell": 1}, "mean_difference": 0.31, "mean_absolute_difference_as_percent_of_the_mean_size": 2.8, "mean_absolute_difference_in_changes_between_members_as_percent_of_their_mean_size": 10.9}, "B2GP-PLYP-D3(BJ) against ωB97M-V": {"on_each_member's_sign": {"agree": 6, "disagree": 0}, "on_each_pair's_order": {"agree": 14, "disagree": 0, "too_close_to_tell": 1}, "mean_difference": 0.0967, "mean_absolute_difference_as_percent_of_the_mean_size": 0.9, "mean_absolute_difference_in_changes_between_members_as_percent_of_their_mean_size": 8.3}, "CCSD(T) against ωB97M-V": {"on_each_member's_sign": {"agree": 6, "disagree": 0}, "on_each_pair's_order": {"agree": 14, "disagree": 0, "too_close_to_tell": 1}, "mean_difference": 0.147, "mean_absolute_difference_as_percent_of_the_mean_size": 1.3, "mean_absolute_difference_in_changes_between_members_as_percent_of_their_mean_size": 12.9}}}, {"quantity": "the threshold at 0 K of dissociative attachment, with the electron on what remains, in eV", "methods_and_checks": ["A threshold is the least energy that an electron has to bring for the parts at rest, with no barrier or resonance calculated, and a negative one means that the step gives out energy. Single points in PySCF, in a triple-zeta basis with diffuse functions (quadruple zeta for CCSD(T)), on ωB97X-D3(BJ) structures, with a shared spin–orbit shift and, unless the value is vertical, zero-point energy. A member may never have been made. Each ion has the lowest form that any start reached. Other isomers weren't searched for, and may lie lower. Thresholds of attachment aren't checked against measurements."], "members": [{"member": "e⁻ + AlHBr → AlH⁻ + Br (X = H)", "ωB97M-V": 2.72, "PBE0-D3(BJ)": 2.8, "r²SCAN-D4": 2.92, "B2GP-PLYP-D3(BJ)": 2.88, "CCSD(T)": 2.7}, {"member": "e⁻ + AlClBr → AlCl⁻ + Br (X = Cl)", "ωB97M-V": 2.09, "PBE0-D3(BJ)": 2.2, "r²SCAN-D4": 2.37, "B2GP-PLYP-D3(BJ)": 2.25, "CCSD(T)": 2.13}, {"member": "e⁻ + AlBr2 → AlBr⁻ + Br (X = Br)", "ωB97M-V": 2.0, "PBE0-D3(BJ)": 2.1, "r²SCAN-D4": 2.27, "B2GP-PLYP-D3(BJ)": 2.14, "CCSD(T)": 2.02}, {"member": "e⁻ + AlBrI → AlI⁻ + Br (X = I)", "ωB97M-V": 1.86, "PBE0-D3(BJ)": 1.96, "r²SCAN-D4": 2.12, "B2GP-PLYP-D3(BJ)": 2.0, "CCSD(T)": 1.87}], "agreement": {"margin": 0.05, "all methods": {"on_each_member's_sign": {"agree": 4, "disagree": 0}, "on_each_pair's_order": {"agree": 6, "disagree": 0}}, "PBE0-D3(BJ) against ωB97M-V": {"on_each_member's_sign": {"agree": 4, "disagree": 0}, "on_each_pair's_order": {"agree": 6, "disagree": 0}, "mean_difference": 0.0975, "mean_absolute_difference_as_percent_of_the_mean_size": 4.5, "mean_absolute_difference_in_changes_between_members_as_percent_of_their_mean_size": 3.4}, "r²SCAN-D4 against ωB97M-V": {"on_each_member's_sign": {"agree": 4, "disagree": 0}, "on_each_pair's_order": {"agree": 6, "disagree": 0}, "mean_difference": 0.253, "mean_absolute_difference_as_percent_of_the_mean_size": 11.6, "mean_absolute_difference_in_changes_between_members_as_percent_of_their_mean_size": 9.4}, "B2GP-PLYP-D3(BJ) against ωB97M-V": {"on_each_member's_sign": {"agree": 4, "disagree": 0}, "on_each_pair's_order": {"agree": 6, "disagree": 0}, "mean_difference": 0.15, "mean_absolute_difference_as_percent_of_the_mean_size": 6.9, "mean_absolute_difference_in_changes_between_members_as_percent_of_their_mean_size": 3.0}, "CCSD(T) against ωB97M-V": {"on_each_member's_sign": {"agree": 4, "disagree": 0}, "on_each_pair's_order": {"agree": 6, "disagree": 0}, "mean_difference": 0.0125, "mean_absolute_difference_as_percent_of_the_mean_size": 1.0, "mean_absolute_difference_in_changes_between_members_as_percent_of_their_mean_size": 7.1}}}]}